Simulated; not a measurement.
{"formula": "Pd3Pt2Au4", "space_group": "C2/m", "property": "band gap", "method": {"name": "HSE06, without phonons or spin–orbit coupling", "program": "dft", "known_error": "In our tests HSE06 closed several narrow gaps, of up to 0.3 eV, and an optical one of 0.75 eV. A zero can also be false where the real crystal has a lower symmetry."}, "structure": {"cell": {"a": 9.466, "b": 2.831, "c": 11.663, "beta": 111.96}, "sites": [["Pd", "2a", 0, 0, 0], ["Pd", "4i", 0.111, 0, 0.4393], ["Pt", "4i", 0.4432, 0, 0.7792], ["Au", "4i", 0.2205, 0, 0.8872], ["Au", "4i", 0.3364, 0, 0.3405]], "relaxed_in": "r²SCAN", "starting_structure": "a calculated one from the Alexandria database"}, "values": {"band_gap_eV": 0.0, "band_gap_with_spin_orbit_eV": null}, "ground_state": {"method": "r²SCAN", "program": "dft", "energy_above_hull_meV_per_atom": 57, "band_gap_eV": 0.0, "band_gap_with_spin_orbit_eV": 0.0, "magnetic_order": "none"}, "notes_on_the_results": {"notes": ["HSE06 with spin–orbit coupling wasn't run, since so plain a metal would have no gap with it either."]}, "run_times": {"this_property": ["HSE06 single point with band energies (9 atoms, 144 k-points, bands at 12 k-points): 27 s on 16 vCPUs (AMD EPYC)."]}}